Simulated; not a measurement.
{"formula": "Mn3O4", "space_group": "I4_1/amd", "property": "the thermal expansion, the Grüneisen parameter, and the volume and bulk modulus when warm", "method": {"name": "quasi-harmonic phonons, starting from the crystal as relaxed in r²SCAN+U (U = 1.7 eV on Mn)", "program": "The DFT code; the learned potential PET-OMat", "settings": {"functional": "PBEsol", "axes": false}, "run_in": "PBEsol", "by_quantity": ["bulk modulus: PBEsol, Reuss's bound at 300 K, on the crystal relaxed again in that", "Grüneisen parameter: PBEsol, quasi-harmonic to first order, at 300 K, on the crystal relaxed again in that", "heat capacity: PBEsol, quasi-harmonic to first order, at constant pressure, with the electrons' part, if any, at 300 K, on the crystal relaxed again in that", "linear thermal expansion: PBEsol, quasi-harmonic to first order, at 300 K, on the crystal relaxed again in that; a mean over directions", "mean linear thermal expansion: PBEsol, quasi-harmonic to first order, on the crystal relaxed again in that; a mean over directions"], "in_general": "Phonons at a few wavevectors are calculated with the crystal pulled and pushed, after relaxing it in the chosen functional. Grüneisen's relation gives the expansion, at the volume of 0 K. Further anharmonicity and magnetic disorder are left out. For 50 simple crystals at 300 K, PBEsol and r²SCAN were typically 5–10% off measurement, and one time in ten a quarter off (Adachi, 2009; Corruccini and Gniewek, 1961; others). The DFT code gives the forces and stresses. Our own scripts take the compliance and the phonons by finite differences, and sum over the modes. Learned potentials, on structures that they relaxed, usually guide the choice of wavevectors and swelling.", "caveats": ["Learned potentials only chose its wavevectors and screened its stability.", "This first-order formula was chosen here over the full quasi-harmonic one because it matched measured expansions better, and this crystal may have been among those compared."]}, "structure": {"origin_choice": 2, "cell": {"a": 5.78, "c": 9.48}, "sites": [["Mn", "4a", 0, 0.75, 0.125], ["Mn", "8d", 0, 0, 0.5], ["O", "16h", 0, 0.0277, 0.258]], "relaxed_in": "r²SCAN+U (U = 1.7 eV on Mn)", "starting_structure": "a measured one from the Crystallography Open Database"}, "values": {"mean_linear_thermal_expansion_at_300_K_by_PBEsol_in_10⁻⁶/K": 7.2, "mean_linear_thermal_expansion_from_300_to_1000_K_by_PBEsol_in_10⁻⁶/K": 8.3, "mean_Grüneisen_parameter_at_300_K_by_PBEsol": 0.9, "thermal_pressure_coefficient_at_300_K_by_PBEsol_in_MPa/K": 2.73, "Reuss_bulk_modulus_at_300_K_by_PBEsol_in_GPa": "123.2 (and 129.4 at 0 K without vibrations)", "heat_capacity_at_constant_pressure_at_300_K_by_PBEsol_in_J/(K·mol_of_atoms)": 19.9, "volume_at_300_K_with_vibrations_by_PBEsol_in_Å³_per_atom": "10.85 (and 10.74 without them)", "mean_linear_thermal_expansion_at_300_K_in_the_full_quasi-harmonic_approximation_by_PBEsol_in_10⁻⁶/K": 7.5, "share_of_the_positive_part_of_the_expansion_at_300_K_that_modes_with_a_negative_Grüneisen_parameter_cancel_by_PBEsol_in_%": 6}, "notes_on_the_results": {"notes": ["Thermal expansion, quasi-harmonic to first order, in the DFT code with PBEsol, after relaxing the crystal again in that method, to 10.74 Å³ per atom. Its largest moment there is 3.63 μB, where r²SCAN+U gave 4.03. The phonons are frozen waves at one special wavevector, in a supercell of 28 atoms, with the crystal pulled and pushed by up to 0.8%. As a check, another set that samples the zone more coarsely (one special wavevector, in a supercell of 28 atoms) gives a mean coefficient of 7.5 × 10⁻⁶/K and a mean Grüneisen parameter of 0.93. Both sets were chosen by the learned potential PET-OMat, which gives 6.7 × 10⁻⁶/K for the mean coefficient, on a structure that the potential relaxed and DFT didn't.", "At 300 K the mean linear coefficient is 7.2 × 10⁻⁶/K. The mean coefficient is 3.0 at 100 K, 6.0 at 200 K, 7.8 at 400 K, 8.2 at 500 K, 8.5 at 700 K, 8.6 at 1000 K and 8.7 at 1300 K, and averages 8.3 from 300 to 1000 K. The modes and the stiffness are kept as at 0 K, so a real crystal's coefficient usually rises further when hot.", "At 300 K the coefficient is the mean Grüneisen parameter, 0.90, times the heat capacity, 3.04 J/(K cm³), over three times the bulk modulus, 125.6 GPa by Reuss's bound, all at the volume that zero-point motion gives at 0 K. The first two multiply to the thermal pressure coefficient, by which the pressure rises at fixed volume: 2.73 MPa/K. The full quasi-harmonic approximation, which lets the crystal soften as it swells and here, as a simplification, takes each frequency as a straight line in the strain, gives 7.5 × 10⁻⁶/K, and in insulators tends to overshoot.", "The lowest third of the modes, at 144 cm⁻¹ on average and with 77% of their kinetic energy on Mn, have a Grüneisen parameter of 1.04, and add 3.4 × 10⁻⁶/K to the mean coefficient. For the middle third (316 cm⁻¹, 63% on O) those are 0.94 and 2.6, and for the highest (532 cm⁻¹, 85% on O) 0.61 and 1.2. In the coarser set of wavevectors the parameters differ from these by up to 0.22, and the frequencies by up to 1%. Modes with a negative Grüneisen parameter cancel 6% of what the rest adds. In the coarser set that share is 11%.", "Zero-point motion changes the static crystal's volume by +0.58%, and warming to 300 K by a further +0.37%, which makes 10.85 Å³ per atom. That takes the bulk modulus from the static crystal's 129.4 GPa to 123.2. The heat capacity at 300 K is 19.8 J/(K·mol of atoms) at constant volume, and 19.9 at constant pressure.", "The calculated modes' frequencies follow, in cm⁻¹ at the volume of 0 K, with each one's Grüneisen parameter under an even pressure in brackets. At q = (1/2, 0, 1/2): 72 (−0.52), 75 (−1.45), 105 (0.19), 113 (0.50), 117 (0.28), 129 (2.66), 137 (2.16), 161 (1.40), 166 (1.03), 179 (1.55), 184 (2.67), 189 (1.68), 193 (1.85), 201 (0.77), 235 (0.05), 241 (0.68), 243 (0.62), 271 (1.63), 283 (1.18), 301 (1.72), 311 (0.82), 321 (1.57), 326 (1.51), 338 (1.00), 355 (1.29), 388 (0.88), 390 (−0.11), 425 (0.22), 434 (0.37), 465 (0.70), 475 (0.77), 506 (0.72), 513 (0.24), 527 (0.97), 529 (0.91), 531 (0.35), 541 (0.48), 562 (0.73), 575 (0.70), 584 (0.65), 592 (0.53), 614 (0.36). Here q is in the reciprocal axes of the conventional cell.", "In DFT the crystal is stable at the wavevectors that were calculated, near the volume that zero-point motion gives it, and hasn't been tested elsewhere. It is stable throughout the zone in the learned potential PET-OMat, on a structure that the potential relaxed and DFT didn't. Left out are defects, melting and other changes of phase, and any anharmonicity beyond the modes' shift with strain. The spins keep their order at 0 K, so what its loss does to the volume, which makes Invar and other magnets shrink, is left out too."]}, "run_times": {"this_calculation": ["PBEsol single point (14 atoms, 4×4×4 k-mesh, spin-polarised): 26 s on 4 vCPUs (Intel Xeon).", "PBEsol single point, 136 runs (spin-polarised): from 20 s (14 atoms, 384 k-points) to 5.4 min (28 atoms, 192 k-points) on 16 vCPUs, summing to 4.7 h.", "PBEsol relaxation (14 atoms, 5×5×5 k-mesh, spin-polarised, 7 steps): 77 s on 16 vCPUs (Intel Xeon).", "The learned potential PET-OMat, relaxation, and quasi-harmonic phonons in supercells (14-atom unit cell): 82 s on 4 vCPUs (AMD EPYC).", "Together these used 76 vCPU-hours."]}}